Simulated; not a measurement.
{"formula": "Zn5Al3", "space_group": "R-3m", "property": "optical response and colour of a metal", "method": {"name": "r²SCAN", "program": "dft", "known_error": "In our tests on 21 metals, its reflectance near 633 nm missed the measured one by 4 percentage points in the median, but by 19 to 28 in copper, TiN and AuAl₂, and in an earlier test by 38 in VN."}, "notes": ["The spectrum is that of independent particles, without local fields or spin–orbit coupling. The free electrons' damping isn't calculated, but taken as 0.1 eV. The transitions between bands are smeared by 0.1 eV, and their lifetimes, which would smooth peaks and dips, are left out.", "A reflectance is a flat surface's at normal incidence, and the colour is that of its mirror reflection in daylight. They and ε are means over polarisations. The film is free-standing and has that mean ε, and the sunlight is AM1.5G. The sphere is far smaller than the wavelength, and a value for a range is a mean over photon energy. The dip is the lowest clear local minimum from 390 to 750 nm, and its place is only rough.", "The lowest plasmon is taken as the first energy at which ε₁ rises through zero with an ε₂ under 2, or under 5 if that zero is sharp. The strongest peak of energy loss can lie far higher. Over 8 eV ε₁ often grazes zero, so the plasmon can be many eV wide, and another zero could have counted. Its energy hasn't been tested against measurement."], "values": {"unscreened_plasma_energy_of_free_electrons_eV": 10.36, "least_unscreened_plasma_energy_over_polarisations_eV": 9.54, "polarisation_of_plasmon_and_onset": "across c", "lowest_plasmon_eV": 13.94, "interband_onset_eV": null, "reflectance_percent": {"450 nm": 82, "550 nm": 74, "633 nm": 80, "650 nm": 82}, "permittivity_at_633_nm": {"ε1": -24, "ε2": 18}, "dip_in_reflectance": {"wavelength_nm": 570, "reflectance_percent": 73}, "interband_ε2": {"0.5 eV": 110, "0.75 eV": 71, "1 eV": 46, "1.25 eV": 25, "1.5 eV": 15, "2 eV": 18, "3 eV": 12, "5 eV": 1.6}, "plasmonic_quality_−ε1/ε2_at_633_nm": 1.3, "colour_CIELAB": {"L*": 90, "a*": 3, "b*": -5, "C*": 5}, "sunlight_absorbed_by_an_opaque_piece_percent": 13, "daylight_through_a_10_nm_film_percent": 13, "width_of_hyperbolic_range_eV": 0.0, "absorption_of_a_small_sphere_in_water_um2_per_um3": {"400 to 700 nm": 5.8, "700 to 1350 nm": 0.82}, "mean_interband_ε2_from_800_to_2500_nm": 48}, "structure": {"cell": {"a": 5.682, "c": 12.982}, "sites": [["Zn", "3a", 0, 0, 0], ["Zn", "3b", 0, 0, 0.5], ["Zn", "9d", 0.5, 0, 0.5], ["Al", "9e", 0.5, 0, 0]], "relaxed_in": "r²SCAN", "starting_structure": "a calculated one from the Alexandria database"}, "ground_state": {"method": "r²SCAN", "program": "dft", "energy_above_hull_meV_per_atom": 33, "magnetic_order": "none"}, "notes_on_the_results": {"notes": ["The free electrons' plasma energy is 10.36 eV (10.8 across c and 9.5 along c). The plasmon is given for light polarised across c, where the crystal conducts best. With the transitions between bands, the lowest plasmon lies at 13.94 eV, where that polarisation's ε₁ rises through zero and ε₂, with the free electrons' part, is 0.50.", "Up to 8 eV, the mean ε₂ of the transitions between bands has a local peak of 27 at 2.3 eV. For light polarised across c, the ε₂ of the transitions between bands is already over 1 at 0.3 eV, the lowest energy that is looked at, so no onset is given. A clear window, in which it stays under 1 just above the plasmon, is looked for only where the plasmon lies under 5 eV.", "At 633 nm, depending on the polarisation, it reflects 82% across c and 75% along c, a contrast of 8 points by the unrounded values.", "The absorption of a small sphere of it in water has no strong, clear peak between 0.5 and 5 eV, but rises to 38 μm² per μm³ by 5 eV. The sphere's plasmon needs ε₁ near −3.5 and a small ε₂."]}, "run_times": {"this_property": ["r²SCAN single point with independent-particle optics (8 atoms, 8×8×8 k-mesh, 75 bands, k·p interpolation between the k-points): 50 s on 4 vCPUs (Intel Xeon)."]}}